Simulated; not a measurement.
{"reaction": "MoO2I2 → MoO2I + I", "what": "Loss of I from diiododioxomolybdenum as a radical, in the gas", "about": "Each species is calculated as one uncharged molecule in vacuum, in its lowest form found, whatever its form in a real solid, liquid or vapour. Molecules are chosen to fill series, and some have never been made.", "series": ["Loss of I from MO2I2 as a radical, in the gas", "Loss of X from MoO2X2 as a radical, in the gas"], "method": {"program": "The DFT code, in Gaussian basis sets, with all electrons and scalar relativity (X2C).", "structures": "Shapes, conformers and spins were searched with the learned potential OrbMol-v2. The lowest few of each spin were then relaxed in PBE0-D3(BJ), which also gave the harmonic vibrations. That used x2c-TZVPPall on C and H, and the energies' basis on other atoms.", "energies": "Single points on those structures, each with a search for lower electronic states, in x2c-TZVPPall (quadruple zeta from K on) with added diffuse functions, and with no counterpoise correction. Open shells are unrestricted, and so is a singlet where that lowers it. Each species has the spin that is lowest in ωB97M-V, which is the main method. ωB97M(2) is a double hybrid. Its second-order term can fail badly for a partly filled d shell, above all in the first row.", "CCSD(T)": "On restricted Hartree–Fock orbitals, in x2c-TZVPPall, plus MP2's change on going to x2c-QZVPPall with added diffuse functions. Hf to Hg instead have cc-pwCVTZ-PP and cc-pwCVQZ-PP, with core potentials. The valence is correlated, with any shells just under it, and the rest is frozen. It isn't extrapolated to a complete basis.", "thermal_terms": "An ideal gas at 1 bar, of rigid rotors with PBE0-D3(BJ)'s unscaled harmonic vibrations. The entropy of modes under about 100 cm⁻¹ is damped by Grimme's formula. Only one conformer counts, so entropies and free energies of floppy molecules are rough. All the methods share these terms, and the spin–orbit shift.", "charges_and_bond_orders": "Intrinsic charges and spin populations come from the DFT code's own form of intrinsic atomic orbitals, and bond orders are Wiberg–Mayer indices in similar orbitals.", "spin_orbit_coupling": "Its shift is that of self-consistent two-component PBE0, in a triple-zeta basis with spin–orbit core potentials on heavy atoms. A light degenerate radical has its first-order lowering instead, and a free F, Cl or Br atom has its hydride's shift plus that lowering (an atom's from the DFT code's built-in PBE atom)."}, "check_against_measurements": "On 30 measured transition metals' bond enthalpies (nearly all to F, Cl or methyl, and none of them to Zr or Hf), ωB97M-V is off by a mean of 18 kJ/mol (4.8%), and passes the marks that were set beforehand. Its changes between like molecules are 23% off, and 47 of the 49 clear ones have the right sign. The other methods' mean errors are PBE0-D3(BJ) 3.7%, r²SCAN-D4 6.2%, ωB97M(2) 5.3%, CCSD(T) 3.8% on 25. CCSD(T)'s leaves out 1 case with a free Cu atom or opposed spins, withheld by a rule made after this check showed that such values can be far off.", "check_of_the_search": "Of 139 random reactions that were searched again, with 2.5 times the effort and other random starts, 0 of 263 species and 2 of 32 saddles came out over 4 kJ/mol lower. The largest fall in a barrier was 41 kJ/mol (13%). The reaction enthalpies moved by a mean of 0.1 kJ/mol (0.04%). That leaves out 1 whose repeat hadn't ended.", "products_less_reactants": {"enthalpy_at_298_K_kJ_per_mol": {"ωB97M-V": 255.1, "PBE0-D3(BJ)": 281.4, "r²SCAN-D4": 292.5, "ωB97M(2)": 288.6, "CCSD(T)": 279.7}, "agreement": "The 5 values agree on its sign. They span 37 kJ/mol, or 15% of ωB97M-V's.", "its_parts_kJ_per_mol": {"ωB97M-V electronic energy": 288.1, "spin–orbit shift": -30.8, "PBE0-D3(BJ) zero-point energy": -4.0, "heating to 298 K": 1.8}, "PBE0-D3(BJ)_entropy_at_298_K_J_per_mol_K": 147, "ωB97M-V_Gibbs_energy_at_1_bar_kJ_per_mol": {"298 K": 211, "500 K": 181, "700 K": 151}, "D3(BJ)_dispersion's_part_of_PBE0's_value_kJ_per_mol": 10.7}, "the_broken_bond_in_PBE0-D3(BJ)": {"ligand": "I", "distances_Å": {"Mo–I": 2.599}, "bond_order": 0.93, "relaxed_force_constant_N_per_m": 194, "ligand's_intrinsic_charge_e": -0.23, "ligand's_Bader_charge_e": -0.34, "electronic_energy_to_part_the_unrelaxed_fragments_kJ_per_mol": 323, "their_relaxation_afterwards_kJ_per_mol": {"the rest": -9, "the ligand": 0}}, "ceilings_on_the_rate": {"method": "A rough ceiling, as no path was searched: the equilibrium constant, times the rate at which the two products would rejoin if every collision of hard spheres 5 Å across did so, and at most kT/h. A barrier to rejoining, a change of spin or the need to line up makes the real rate lower, perhaps by powers of ten. It's the forward rate alone, in the high-pressure limit, so a small molecule at a reactor's pressure can be far slower, and a surface far faster. The rates aren't checked against measurements, and an error of 10 kJ/mol changes one 8-fold at 300 °C. The methods share their entropies, whose error can be tenfold too, and isn't in the spread.", "200 °C": {"log10_of_the_rate_per_s": {"ωB97M-V": -10.8, "PBE0-D3(BJ)": -13.7, "r²SCAN-D4": -15.0, "ωB97M(2)": -14.5, "CCSD(T)": -13.6}, "spread_across_methods_in_powers_of_ten": 4.1, "in_ωB97M-V": {"set_by": "the products' parting", "ΔH_kJ_per_mol": 255, "log10_of_the_prefactor_of_exp(−ΔH/RT)_per_s": 17.3}}, "300 °C": {"log10_of_the_rate_per_s": {"ωB97M-V": -5.9, "PBE0-D3(BJ)": -8.3, "r²SCAN-D4": -9.4, "ωB97M(2)": -9.0, "CCSD(T)": -8.2}, "spread_across_methods_in_powers_of_ten": 3.4, "in_ωB97M-V": {"set_by": "the products' parting", "ΔH_kJ_per_mol": 254, "log10_of_the_prefactor_of_exp(−ΔH/RT)_per_s": 17.2}}, "400 °C": {"log10_of_the_rate_per_s": {"ωB97M-V": -2.5, "PBE0-D3(BJ)": -4.6, "r²SCAN-D4": -5.4, "ωB97M(2)": -5.1, "CCSD(T)": -4.4}, "spread_across_methods_in_powers_of_ten": 2.9, "in_ωB97M-V": {"set_by": "the products' parting", "ΔH_kJ_per_mol": 254, "log10_of_the_prefactor_of_exp(−ΔH/RT)_per_s": 17.2}}}, "species": [{"species": "MoO2I2", "name": "diiododioxomolybdenum", "formula": "I2MoO2", "spin": "singlet", "starts_relaxed": {"by the learned potential": 16, "by DFT, until clearly higher": 3}, "in_PBE0-D3(BJ)": {"bonds_to_the_centre": [{"ligand": "O", "count": 2, "distances_Å": {"Mo–O": 1.662}, "bond_order": 1.87, "relaxed_force_constant_N_per_m": 859, "ligand's_intrinsic_charge_e": -0.46}, {"ligand": "I", "count": 2, "distances_Å": {"Mo–I": 2.599}, "bond_order": 0.93, "relaxed_force_constant_N_per_m": 194, "ligand's_intrinsic_charge_e": -0.23}], "angles_degrees": {"I–Mo–I": [111], "I–Mo–O": [109], "O–Mo–O": [108]}, "centre's_charge_e": {"intrinsic": 1.37, "Bader": 2.2}, "dipole_moment_D": 1.8, "highest_filled_level_eV": -8.28, "orbital_gap_eV": 4.35, "zero_point_energy_kJ_per_mol": 21.2, "entropy_at_298_K_J_per_mol_K": 374, "strongest_harmonic_infrared_bands_[cm⁻¹,km/mol]": [[209, 4], [312, 65], [379, 2], [1023, 149], [1062, 146]], "atoms_Å": "Mo 0.000 0.000 0.000; O 1.227 -0.887 -0.685; O 0.528 1.570 0.131; I -0.523 -0.934 2.368; I -2.092 -0.084 -1.540"}}, {"species": "MoO2I", "name": "iododioxomolybdenum", "formula": "IMoO2", "spin": "doublet", "⟨S²⟩_in_ωB97M-V": 0.755, "starts_relaxed": {"by the learned potential": 16, "by DFT, until clearly higher": 5}, "in_PBE0-D3(BJ)": {"bonds_to_the_centre": [{"ligand": "O", "count": 2, "distances_Å": {"Mo–O": 1.671}, "bond_order": 1.92, "relaxed_force_constant_N_per_m": 821, "ligand's_intrinsic_charge_e": -0.51}, {"ligand": "I", "count": 1, "distances_Å": {"Mo–I": 2.606}, "bond_order": 0.92, "relaxed_force_constant_N_per_m": 188, "ligand's_intrinsic_charge_e": -0.31}], "angles_degrees": {"I–Mo–O": [117], "O–Mo–O": [112]}, "centre's_charge_e": {"intrinsic": 1.32, "Bader": 2.02}, "centre's_intrinsic_spin_population": 0.99, "dipole_moment_D": 2.26, "highest_filled_level_eV": -7.45, "orbital_gap_eV": 3.51, "zero_point_energy_kJ_per_mol": 17.2, "entropy_at_298_K_J_per_mol_K": 340, "strongest_harmonic_infrared_bands_[cm⁻¹,km/mol]": [[111, 17], [221, 18], [363, 8], [997, 220], [1050, 131]], "atoms_Å": "Mo 0.000 0.000 0.000; O 0.461 0.661 -1.464; O 1.299 -0.648 0.829; I -2.237 -1.335 0.056"}}, {"species": "I", "name": "iodine atom", "formula": "I", "smiles": "[I]", "spin": "doublet", "⟨S²⟩_in_ωB97M-V": 0.753}], "run_times": ["search over shapes, conformers and spins, with the learned potential OrbMol-v2, 2 runs (4 to 5 atoms): 17 to 19 s each on 4 vCPUs (Intel Xeon).", "PBE0-D3(BJ) relaxations and vibrations, in the DFT code, 3 runs (1 to 5 atoms): 6 to 655 s each on 4 vCPUs (AMD EPYC).", "single points in four functionals, with PBE0's charges and bond orders, in the DFT code, 3 runs (1 to 5 atoms): 7 to 104 s each on 4 vCPUs (AMD EPYC).", "PBE0 single points without and with spin–orbit coupling, in the DFT code, 3 runs (1 to 5 atoms): 4 to 31 s each on 4 vCPUs (AMD EPYC).", "CCSD(T) in a triple-zeta basis, and MP2 in a quadruple-zeta one, in the DFT code (5 atoms): 49 s on 16 vCPUs (AMD EPYC).", "CCSD(T) in a triple-zeta basis, and MP2 in a quadruple-zeta one, in the DFT code (4 atoms): 139 s on 8 vCPUs (AMD EPYC).", "CCSD(T) in a triple-zeta basis, and MP2 in a quadruple-zeta one, in the DFT code (1 atoms): 5 s on 4 vCPUs (AMD EPYC).", "PBE0-D3(BJ) single points of the two unrelaxed fragments, in the DFT code (4 atoms): 10 s on 4 vCPUs (AMD EPYC)."]}